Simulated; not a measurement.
{"formula": "LaPO4", "space_group": "P6_222", "property": "Seebeck coefficient against doping and temperature", "of": {"carriers": "holes"}, "method": {"name": "Boltzmann equation at a constant relaxation time, on r²SCAN's bands with spin–orbit coupling", "program": "The DFT code and BoltzTraP2 26.3.1", "known_error": "In our only tests with gaps over 1 eV in r²SCAN, on three oxides and TiCoSb, whose gaps reach 2.2 eV, it fell short of all 14 measured coefficients, typically by a third."}, "notes": ["BoltzTraP2 interpolated the bands from 20 k-points that symmetry leaves distinct, and misses further points near the edges by about 3 meV.", "Each mass is that of one parabolic band with as many holes and the same conductivity or Seebeck coefficient.", "The values without an axis are for grains of all orientations side by side.", "While one sign of carrier conducts, the coefficient depends on how the relaxation time changes with energy, and not on its length. The second set of values has scattering in proportion to the density of states, which in doped crystals missed measurements by more, nearly always falling short, and sometimes had the wrong sign.", "Doping only moves the Fermi level in the static crystal's bands, which is crude at 10²¹ per cm³. Phonon drag and polarons are left out, and whether the crystal can be so doped or so heated isn't calculated.", "The remaining notes are on the crystal's structure and ground state.", "A real form can lie above another if it is made at high pressure or temperature. DFT can also misrank two forms, as r²SCAN puts rutile above anatase, and hcp Co above bcc.", "The gap in r²SCAN is typically 20 to 30% too narrow, by our tests."], "caution": "Some of these results are doubtful; see the notes after them.", "values": {"net_doping_per_cm3": [1e+18, 1e+19, 1e+20, 1e+21], "seebeck_coefficient_microvolt_per_K": {"300 K": [706, 508, 315, 140], "600 K": [790, 592, 394, 199], "900 K": [837, 638, 440, 244]}, "seebeck_coefficient_with_scattering_by_density_of_states_microvolt_per_K": {"300 K": [608, 410, 218, 62], "600 K": [724, 526, 329, 142], "900 K": [790, 592, 394, 202]}, "seebeck_coefficient_by_axis_microvolt_per_K": {"a": {"300 K": [730, 532, 337, 154], "600 K": [799, 601, 403, 206], "900 K": [840, 642, 444, 246]}, "c": {"300 K": [656, 458, 264, 93], "600 K": [759, 561, 364, 175], "900 K": [823, 625, 427, 235]}}, "conductivity_over_relaxation_time_1e18_per_ohm_m_s": {"300 K": [0.0051, 0.051, 0.49, 4.0], "600 K": [0.0029, 0.029, 0.28, 2.5], "900 K": [0.0019, 0.019, 0.19, 1.8]}, "conductivity_over_relaxation_time_by_axis_1e18_per_ohm_m_s": {"a": {"300 K": [0.0052, 0.052, 0.51, 4.7], "600 K": [0.0033, 0.033, 0.33, 3.0], "900 K": [0.0023, 0.023, 0.23, 2.1]}, "c": {"300 K": [0.0049, 0.049, 0.46, 2.8], "600 K": [0.002, 0.02, 0.19, 1.5], "900 K": [0.0012, 0.012, 0.12, 1.1]}}, "fermi_level_below_the_valence_band_top_eV": {"300 K": [-0.15, -0.09, -0.02, 0.05], "600 K": [-0.37, -0.25, -0.13, 0.0], "900 K": [-0.61, -0.43, -0.25, -0.07]}, "conductivity_mass_in_electron_masses": {"300 K": [5.5, 5.6, 5.7, 7.0], "600 K": [9.9, 9.9, 10, 11], "900 K": [14, 14, 15, 16]}, "seebeck_mass_in_electron_masses": {"300 K": [5.2, 5.2, 5.3, 5.5], "600 K": [5.0, 5.0, 5.0, 4.8], "900 K": [4.8, 4.8, 4.7, 4.7]}, "highest_power_factor_over_relaxation_time_1e10_W_per_m_K2_s": {"300 K": 8.2, "600 K": 9.9, "900 K": 11}, "doping_at_that_power_factor_per_cm3": {"300 K": 7e+20, "600 K": 1e+21, "900 K": 1e+21}, "seebeck_coefficient_at_that_power_factor_microvolt_per_K": {"300 K": 168, "600 K": 199, "900 K": 244}, "gap_of_these_bands_eV": 5.52}, "structure": {"cell": {"a": 7.239, "c": 6.464}, "sites": [["La", "3c", 0.5, 0, 0], ["P", "3d", 0.5, 0, 0.5], ["O", "12k", 0.136, 0.4477, 0.3121]], "relaxed_in": "r²SCAN", "starting_structure": "a calculated one from the Materials Project"}, "ground_state": {"method": "r²SCAN", "program": "dft", "energy_above_hull_meV_per_atom": 36, "magnetic_order": "none"}, "notes_on_the_results": {"notes": ["The holes are so heavy that they may hop rather than move in bands, which the calculation assumes.", "The bands have a gap of 5.52 eV, against a gap of 5.56 eV without spin–orbit coupling. r²SCAN puts empty f bands too low and filled ones too high, so these results would be unreliable if the narrow f bands of La lay near a band edge, which this calculation doesn't tell.", "Within 0.3 eV of their top, the valence bands have maxima at Γ (one valley), at L (3 valleys, 0.06 eV lower), at A (one valley, in one spin–orbit branch, 0.09 eV lower), at a point near k = (0, 0, 0.2) (2 valleys, in one spin–orbit branch, 0.12 eV lower) and further off at other points. Here k is in the reciprocal axes of the conventional cell. Valleys with a barrier of under 15 meV between them count as one. Where the coupling parts the spins, a valley that is named for a point may lie beside it.", "The highest power factor is sought among the dopings of 10¹⁷ to 10²¹ per cm³ that give the coefficient the carriers' own sign, and leave the Fermi level within 0.5 eV of the gap. At 600 and 900 K it is still rising at one of those limits.", "The remaining notes are on the crystal's structure and ground state.", "The crystal lies 36 meV per atom above another structure of this formula, a measured one (COD 9001647) in space group P2_1/c."]}, "run_times": {"this_property": ["r²SCAN+SOC single point with band energies, 2 runs (18 atoms, 4×4×4 k-mesh): 17 s (bands at 36 k-points) and 31 s (bands at 20 k-points) on 16 vCPUs.", "BoltzTraP2, band interpolation and Boltzmann transport (18 atoms, 56 bands, 20 irreducible k-points): 14 s on 4 vCPUs (AMD EPYC).", "BoltzTraP2, band interpolation and search for valleys (18 atoms, 56 bands, 20 irreducible k-points): 5 s on 4 vCPUs (AMD EPYC).", "Together these used 14 vCPU-minutes."]}}